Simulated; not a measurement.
{"formula": "CrZn8", "space_group": "I4/mmm", "property": "relaxed structure and formation energy", "method": {"name": "r²SCAN", "program": "dft", "known_error": "On magnetic metals in our tests, it missed measured formation enthalpies by 0.08 eV per atom and volumes by 2% on average. Its competing phases and elements may have used one too. Put on one zero, their energies agreed within 0.13 meV per atom in nine of ten, but about one magnetic run in fifty ended in another state."}, "notes": ["A learned potential took the relaxation's first steps, and DFT finished it. No distortion of lower symmetry was looked for, except any that an order of spins or orbitals brings, so the crystal may be unstable against one.", "The hull is built from a list of measured and predicted phases of these elements, in the same method. Most of those were relaxed by a learned potential and then loosely by DFT, which in a few left the potential's cell as it was.", "In our tests the cohesive energies of 22 transition metals missed by 0.4 eV per atom on average, and a compound carries its elements' errors in proportion.", "The states at the Fermi level are averaged over about 0.1 eV.", "A label such as Zn1 counts that element's sites, in the structure's order.", "The formation energy is relative to antiferromagnetic bcc Cr and hcp Zn.", "Our list of phases has no other structure of this formula, so none was compared.", "r²SCAN puts the magnetic metals Cr, Fe and Co too low in energy beside many of their compounds, so one that has been made can seem unstable, most of all where that element is among its competing phases. In our tests, the formation energies of CoSb, Co₂P, Zr₂Co, HfCo₂, FeGe, FeSi and Cr₃Si lay about 0.1 to 0.2 eV per atom above measured ones, but those of Pt's alloys with Cr or Fe (CrPt₃, FePt, FePt₃ and Fe₃Pt) lay about as far below.", "r²SCAN can give a metal moments that are too large, or that the real one lacks, and can choose the wrong order."], "values": {"formation_energy_eV_per_atom": 0.008, "energy_above_hull_meV_per_atom": 46, "cohesive_energy_eV_per_atom": 1.69, "band_gap_eV": 0.0, "states_at_fermi_level_per_eV_per_atom": 0.25, "unenhanced_sommerfeld_coefficient_mJ_per_K2_per_mol_of_atoms": 0.58, "density_g_per_cm3": 7.5, "volume_Å3_per_atom": 14.15, "magnetic_order": "ferromagnetic", "kind_of_order_is_decided_in_this_method": true, "net_moment_μB_per_formula_unit": 3.6, "dimensions_of_bonding": 3, "is_polar": false, "nearest_neighbours_Å": {"Zn–Zn": 2.68, "Cr–Zn": 2.73}, "neighbours": {"Cr": "12 Zn at 2.73 Å [cuboctahedron]", "Zn1": "10 Zn at 2.69 to 2.74 Å and 2 Cr at 2.73 Å [cuboctahedron]", "Zn2": "11 Zn (1 at 2.68, 6 at 2.70 and 4 at 2.72 Å) and 1 Cr at 2.73 Å [cuboctahedron]"}, "shortest_distances_of_other_pairs_Å": {"Cr–Cr": 3.84}, "lowest_mixture_of_other_formulas": [{"formula": "Zn", "share_of_atoms": 0.667}, {"formula": "CrZn2", "space_group": "P6_3/mmc", "share_of_atoms": 0.333, "formation_energy_eV_per_atom": -0.114, "structure_is_by_analogy": true}], "energy_above_that_mixture_meV_per_atom": 46}, "structure": {"cell": {"a": 8.143, "c": 3.841}, "sites": [["Cr", "2a", 0, 0, 0], ["Zn", "8h", 0.3315, 0.3315, 0], ["Zn", "8i", 0.3354, 0, 0]], "relaxed_in": "r²SCAN", "before_relaxation": {"source": "a calculated one from the Alexandria database", "space_group": "I4/mmm", "cell": {"a": 8.201, "c": 3.935}, "sites": [["Cr", "2a", 0, 0, 0], ["Zn", "8h", 0.3335, 0.3335, 0], ["Zn", "8i", 0.3343, 0, 0]]}}, "notes_on_the_results": {"notes": ["The relaxed crystal is itself among the listed phases, one from Alexandria."]}, "run_times": {"relaxation_and_ground_state": ["The learned potential PET-OMat, first guess at the structure, which DFT may not use (9 atoms): 13 s on 4 vCPUs (AMD EPYC).", "r²SCAN single point, 4 runs (9 atoms, spin-polarised): from 7 s (81 k-points) to 26 s (648 k-points) on 4 vCPUs (AMD EPYC), summing to 62 s.", "r²SCAN single point, 5 runs (spin-polarised): from 8 s (18 atoms, 180 k-points, light settings) to 32 s (36 atoms, 96 k-points, light settings) on 16 vCPUs (AMD EPYC), summing to 78 s.", "r²SCAN relaxation, 2 runs (spin-polarised): 7 s (9 atoms, 320 k-points, 5 steps) and 19 s (18 atoms, 160 k-points, 7 steps) on 16 vCPUs (AMD EPYC).", "r²SCAN relaxation, 2 runs (18 atoms, spin-polarised, 6 steps): 3.0 min (160 k-points) and 4.4 min (350 k-points) on 16 vCPUs (AMD EPYC).", "r²SCAN single point, 2 runs (18 atoms, 350 k-points, spin-polarised): 40 to 70 s each on 16 vCPUs (AMD EPYC).", "r²SCAN single point with band energies (9 atoms, 648 k-points, bands at 159 k-points, spin-polarised): 15 s on 16 vCPUs (AMD EPYC).", "Together these used 3.1 vCPU-hours."]}}